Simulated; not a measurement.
{"formula": "Mn2S3", "space_group": "C2/m", "property": "band gap", "method": {"name": "HSE06, without phonons or spin–orbit coupling", "program": "dft", "known_error": "In our tests HSE06 and r²SCAN disagreed on which magnets are half-metals, as on Co₂MnSi and Co₂FeSi, and we have no test of one spin's gap against measurement."}, "notes": ["HSE06 exaggerates a metal's splitting of the spins, and can make a half-metal of one that really has no such gap, or no moments.", "The calculation keeps the crystal's symmetry, so it could miss a gap that needs orbitals or charges to order, or atoms to pair.", "The remaining notes are on the crystal's structure and ground state.", "Without a U, r²SCAN can turn an insulating sulfide or selenide with moments into a metal, as r²SCAN did GaV₄S₈ in our tests, though most such metals had no gap in HSE06 either.", "r²SCAN can give a metal moments that are too large, or that the real one lacks, and can choose the wrong order.", "r²SCAN's large moments on Mn made several metals' volumes over 5% too large in our tests."], "caution": "The crystal's structure or ground state is in some doubt; see the notes after the results.", "structure": {"cell": {"a": 6.095, "b": 10.513, "c": 6.179, "beta": 109.87}, "sites": [["Mn", "2a", 0, 0, 0], ["Mn", "2d", 0, 0.5, 0.5], ["Mn", "4g", 0, 0.3388, 0], ["S", "4i", 0.2643, 0, 0.7467], ["S", "8j", 0.248, 0.1604, 0.2244]], "relaxed_in": "r²SCAN", "starting_structure": "a calculated one from the Alexandria database"}, "values": {"band_gap_eV": 0.0, "gap_of_one_spin_eV": 2.22}, "ground_state": {"method": "r²SCAN", "program": "dft", "energy_above_hull_meV_per_atom": 20, "band_gap_eV": 0.0, "magnetic_order": "ferromagnetic", "kind_of_order_is_decided_in_this_method": false}, "notes_on_the_results": {"notes": ["It is a half-metal in HSE06: the minority spin has a gap of 2.22 eV, with the Fermi level about 1.1 eV above the gap's lower edge.", "In r²SCAN it is a half-metal too.", "The remaining notes are on the crystal's structure and ground state.", "The magnetic order is undecided, since the lowest states are too close to rank with confidence."]}, "run_times": {"this_property": ["HSE06 single point with band energies, 2 runs (10 atoms, 84 k-points, bands at 15 k-points, spin-polarised): 83 to 91 s each on 16 vCPUs (Intel Xeon).", "PBEsol+U single point, 2 runs (10 atoms, 18 k-points, spin-polarised): 7 to 10 s each on 4 vCPUs (Intel Xeon).", "PBEsol+U search for the lowest filling of the orbitals (10 atoms, 18 k-points, spin-polarised, light settings): 13 s on 4 vCPUs (Intel Xeon).", "Together these used 48 vCPU-minutes."]}}